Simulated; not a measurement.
{"formula": "ScRu", "space_group": "Pm-3m", "property": "surface energy and work function", "of": {"face": "(1 1 1)", "terminations": ["Ru, with Sc at 0.92 Å beneath it as cut", "Sc, with Ru at 0.92 Å beneath it as cut"]}, "method": {"name": "r²SCAN on a slab", "program": "dft", "known_error": "In our r²SCAN tests, work functions were 0.2 eV too low on average and up to 0.7 (37 faces of 16 crystals), and five elements' mean surface energies within 21% of measurement; compounds' are untested."}, "notes": ["The surface stress is rough: in our test on one face of a metal, it went from 0.8 to 1.9 N/m with the mesh and the thickness.", "The cut breaks 34.0 Sc–Ru (2.77 Å), 17.0 Ru–Ru (3.19 Å) and 17.0 Sc–Sc (3.19 Å) bonds per nm², for the two new faces together.", "The slab's two sides differ, so its energy and stress are their means, and any pair of numbers is in the order of the terminations.", "The slab is bare and stoichiometric. A learned potential (PET-OMat) chose its cut and starting positions, from which r²SCAN relaxed it, with its middle held. A reconstruction may have been missed, and no other thickness was tried."], "structure": {"cell": {"a": 3.193}, "sites": [["Sc", "1a", 0, 0, 0], ["Ru", "1b", 0.5, 0.5, 0.5]], "relaxed_in": "r²SCAN", "starting_structure": "a measured one from the Crystallography Open Database", "slab": {"atoms": 16, "thickness_A": 14.7, "surface_cell": {"a": 4.52, "b": 4.52, "gamma": 60.0}}}, "values": {"mean_surface_energy_J_per_m2": 2.29, "work_function_eV": [4.27, 3.29], "mean_tensile_surface_stress_averaged_over_directions_N_per_m": 1.7, "outer_atoms_move_out_from_slab_middle_A": [{"Ru": -0.37}, {"Sc": -0.1}]}, "ground_state": {"method": "r²SCAN", "program": "dft", "energy_above_hull_meV_per_atom": 0, "magnetic_order": "none"}, "notes_on_the_results": {"notes": ["Another cut of this face gives 2.15 J/m²."]}, "run_times": {"this_property": ["The learned potential PET-OMat, first guess at the structure, which DFT may not use (2 atoms): 9 s on 4 vCPUs (AMD EPYC).", "The learned potential PET-OMat, screening and relaxations of candidate slabs, 3 runs (at most 112 atoms): from 21 s (1 face) to 66 s (7 faces) on 16 vCPUs (AMD EPYC), summing to 1.9 min.", "r²SCAN relaxation in a fixed cell (14 atoms, 96 k-points, cell with vacuum, 6 steps): 57 s on 4 vCPUs (Intel Xeon 6975P-C).", "r²SCAN relaxation in a fixed cell, 3 runs (cell with vacuum): from 15 s (16 atoms, 64 k-points, 5 steps) to 52 s (32 atoms, 40 k-points, 10 steps) on 16 vCPUs (AMD EPYC), summing to 1.9 min.", "r²SCAN single point, 3 runs (cell with vacuum): from 14 s (14 atoms, 204 k-points) to 36 s (32 atoms, 84 k-points) on 16 vCPUs (AMD EPYC), summing to 84 s.", "r²SCAN single point, 5 runs: from 10 s (2 atoms, 5,184 k-points) to 45 s (16 atoms, 144 k-points, cell with vacuum) on 4 vCPUs, summing to 1.7 min.", "Together these used 94 vCPU-minutes.", "These runs were for 4 cuts of its faces together."]}}